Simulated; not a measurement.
{"series": "The ions of RuCl₂₋ₙ(OH)ₙ, in the gas", "what_changes": "the number of Cl ligands that OH replaces, n", "about": "These values are gathered from the members' own records, and the series may have further members that aren't given here. A pair of members is compared in the methods that have both. The methods disagree on it if two put it in opposite orders, each by more than any stated margin, and it's otherwise too close to tell if one is within that margin. Signs are counted likewise. A percentage is null where the mean size is within the margin. Agreement between methods doesn't show that they're right.", "quantities": [{"quantity": "the vertical ionisation energy, in eV", "methods_and_checks": ["Single points in PySCF, in a triple-zeta basis with diffuse functions (quadruple zeta for CCSD(T)), on ωB97X-D3(BJ) structures, with a shared spin–orbit shift and, unless the value is vertical, zero-point energy. A member may never have been made. The check that follows covers only the members that are marked as within it. On 24 measured vertical ionisation energies of transition metals' compounds (d⁰ and d¹⁰ halides and oxides, metallocenes and two carbonyls), ωB97M-V is off by a mean of 0.22 eV (2.3%), which passes the limit of 5% that was set beforehand, as do its trends."], "members": [{"member": "RuCl2", "ωB97M-V": 10.28, "PBE0-D3(BJ)": 9.93, "r²SCAN-D4": 9.69, "B2GP-PLYP-D3(BJ)": 9.98, "CCSD(T)": 9.99}, {"member": "RuCl(OH)", "ωB97M-V": 9.91, "PBE0-D3(BJ)": 9.6, "r²SCAN-D4": 9.38, "B2GP-PLYP-D3(BJ)": 9.67, "CCSD(T)": 9.66}, {"member": "Ru(OH)2", "ωB97M-V": 9.08, "PBE0-D3(BJ)": 9.05, "r²SCAN-D4": 8.82, "B2GP-PLYP-D3(BJ)": 9.11, "CCSD(T)": 9.18}], "agreement": {"margin": 0.05, "all methods": {"on_each_member's_sign": {"agree": 3, "disagree": 0}, "on_each_pair's_order": {"agree": 3, "disagree": 0}}, "PBE0-D3(BJ) against ωB97M-V": {"on_each_member's_sign": {"agree": 3, "disagree": 0}, "on_each_pair's_order": {"agree": 3, "disagree": 0}, "mean_difference": -0.23, "mean_absolute_difference_as_percent_of_the_mean_size": 2.4, "mean_absolute_difference_in_changes_between_members_as_percent_of_their_mean_size": 26.7}, "r²SCAN-D4 against ωB97M-V": {"on_each_member's_sign": {"agree": 3, "disagree": 0}, "on_each_pair's_order": {"agree": 3, "disagree": 0}, "mean_difference": -0.46, "mean_absolute_difference_as_percent_of_the_mean_size": 4.7, "mean_absolute_difference_in_changes_between_members_as_percent_of_their_mean_size": 27.5}, "B2GP-PLYP-D3(BJ) against ωB97M-V": {"on_each_member's_sign": {"agree": 3, "disagree": 0}, "on_each_pair's_order": {"agree": 3, "disagree": 0}, "mean_difference": -0.17, "mean_absolute_difference_as_percent_of_the_mean_size": 1.9, "mean_absolute_difference_in_changes_between_members_as_percent_of_their_mean_size": 27.5}, "CCSD(T) against ωB97M-V": {"on_each_member's_sign": {"agree": 3, "disagree": 0}, "on_each_pair's_order": {"agree": 3, "disagree": 0}, "mean_difference": -0.147, "mean_absolute_difference_as_percent_of_the_mean_size": 2.2, "mean_absolute_difference_in_changes_between_members_as_percent_of_their_mean_size": 32.5}}}, {"quantity": "the adiabatic ionisation energy, in eV", "methods_and_checks": ["Single points in PySCF, in a triple-zeta basis with diffuse functions (quadruple zeta for CCSD(T)), on ωB97X-D3(BJ) structures, with a shared spin–orbit shift and, unless the value is vertical, zero-point energy. A member may never have been made. Each ion has the lowest form that any start reached. Other isomers weren't searched for, and may lie lower. The check that follows covers only the members that are marked as within it. On 23 measured adiabatic ionisation energies of transition metals' compounds (small oxides, carbonyls, Cp compounds and three monofluorides), ωB97M-V is off by a mean of 0.22 eV (2.9%), which passes the limit of 5% that was set beforehand, as do its trends."], "members": [{"member": "RuCl2", "ωB97M-V": 9.78, "PBE0-D3(BJ)": 9.65, "r²SCAN-D4": 9.43, "B2GP-PLYP-D3(BJ)": 9.64, "CCSD(T)": 9.78}, {"member": "RuCl(OH)", "ωB97M-V": 9.18, "PBE0-D3(BJ)": 9.09, "r²SCAN-D4": 8.9, "B2GP-PLYP-D3(BJ)": 9.11, "CCSD(T)": 9.24}, {"member": "Ru(OH)2", "note": "The doublet of Ru(OH)2⁺ lies too close to its quartet to be sure of its spin.", "ωB97M-V": 8.68, "PBE0-D3(BJ)": 8.61, "r²SCAN-D4": 8.43, "B2GP-PLYP-D3(BJ)": 8.63, "CCSD(T)": 8.74}], "agreement": {"margin": 0.05, "all methods": {"on_each_member's_sign": {"agree": 3, "disagree": 0}, "on_each_pair's_order": {"agree": 3, "disagree": 0}}, "PBE0-D3(BJ) against ωB97M-V": {"on_each_member's_sign": {"agree": 3, "disagree": 0}, "on_each_pair's_order": {"agree": 3, "disagree": 0}, "mean_difference": -0.0967, "mean_absolute_difference_as_percent_of_the_mean_size": 1.0, "mean_absolute_difference_in_changes_between_members_as_percent_of_their_mean_size": 5.5}, "r²SCAN-D4 against ωB97M-V": {"on_each_member's_sign": {"agree": 3, "disagree": 0}, "on_each_pair's_order": {"agree": 3, "disagree": 0}, "mean_difference": -0.293, "mean_absolute_difference_as_percent_of_the_mean_size": 3.2, "mean_absolute_difference_in_changes_between_members_as_percent_of_their_mean_size": 9.1}, "B2GP-PLYP-D3(BJ) against ωB97M-V": {"on_each_member's_sign": {"agree": 3, "disagree": 0}, "on_each_pair's_order": {"agree": 3, "disagree": 0}, "mean_difference": -0.0867, "mean_absolute_difference_as_percent_of_the_mean_size": 0.9, "mean_absolute_difference_in_changes_between_members_as_percent_of_their_mean_size": 8.2}, "CCSD(T) against ωB97M-V": {"on_each_member's_sign": {"agree": 3, "disagree": 0}, "on_each_pair's_order": {"agree": 3, "disagree": 0}, "mean_difference": 0.04, "mean_absolute_difference_as_percent_of_the_mean_size": 0.4, "mean_absolute_difference_in_changes_between_members_as_percent_of_their_mean_size": 5.5}}}, {"quantity": "the adiabatic electron affinity, in eV", "methods_and_checks": ["Single points in PySCF, in a triple-zeta basis with diffuse functions (quadruple zeta for CCSD(T)), on ωB97X-D3(BJ) structures, with a shared spin–orbit shift and, unless the value is vertical, zero-point energy. A member may never have been made. Each ion has the lowest form that any start reached. Other isomers weren't searched for, and may lie lower. The check that follows covers only the members that are marked as within it. On 36 measured adiabatic electron affinities of transition metals' compounds (mostly oxides and carbonyls, with only two halides), ωB97M-V is off by a mean of 0.20 eV (9.8%), which passes the limit of 12% that was set beforehand, as do its trends."], "members": [{"member": "RuCl2", "ωB97M-V": 2.74, "PBE0-D3(BJ)": 2.48, "r²SCAN-D4": 2.47, "B2GP-PLYP-D3(BJ)": 2.67, "CCSD(T)": 2.65}, {"member": "RuCl(OH)", "ωB97M-V": 2.11, "PBE0-D3(BJ)": 1.89, "r²SCAN-D4": 1.93, "B2GP-PLYP-D3(BJ)": 2.09, "CCSD(T)": 2.11}, {"member": "Ru(OH)2", "ωB97M-V": 1.57, "PBE0-D3(BJ)": 1.39, "r²SCAN-D4": 1.46, "B2GP-PLYP-D3(BJ)": 1.58, "CCSD(T)": 1.64}], "agreement": {"margin": 0.05, "all methods": {"on_each_member's_sign": {"agree": 3, "disagree": 0}, "on_each_pair's_order": {"agree": 3, "disagree": 0}}, "PBE0-D3(BJ) against ωB97M-V": {"on_each_member's_sign": {"agree": 3, "disagree": 0}, "on_each_pair's_order": {"agree": 3, "disagree": 0}, "mean_difference": -0.22, "mean_absolute_difference_as_percent_of_the_mean_size": 10.3, "mean_absolute_difference_in_changes_between_members_as_percent_of_their_mean_size": 6.8}, "r²SCAN-D4 against ωB97M-V": {"on_each_member's_sign": {"agree": 3, "disagree": 0}, "on_each_pair's_order": {"agree": 3, "disagree": 0}, "mean_difference": -0.187, "mean_absolute_difference_as_percent_of_the_mean_size": 8.7, "mean_absolute_difference_in_changes_between_members_as_percent_of_their_mean_size": 13.7}, "B2GP-PLYP-D3(BJ) against ωB97M-V": {"on_each_member's_sign": {"agree": 3, "disagree": 0}, "on_each_pair's_order": {"agree": 3, "disagree": 0}, "mean_difference": -0.0267, "mean_absolute_difference_as_percent_of_the_mean_size": 1.6, "mean_absolute_difference_in_changes_between_members_as_percent_of_their_mean_size": 6.8}, "CCSD(T) against ωB97M-V": {"on_each_member's_sign": {"agree": 3, "disagree": 0}, "on_each_pair's_order": {"agree": 3, "disagree": 0}, "mean_difference": -0.00667, "mean_absolute_difference_as_percent_of_the_mean_size": 2.5, "mean_absolute_difference_in_changes_between_members_as_percent_of_their_mean_size": 13.7}}}, {"quantity": "the peak of the total cross section for ionisation by electrons, in Å²", "methods_and_checks": ["The binary-encounter-Bethe (BEB) model, on PySCF's Hartree–Fock orbitals with its threshold moved to DFT's ionisation energy, or on G₀W₀'s levels from ωB97X-D3(BJ). Both have core potentials beyond Ne. On 1 measured peak cross section of a transition metal's compound, BEB on Hartree–Fock's levels is off by 0.30 Å² (2.0%), but that is too few to judge."], "members": [{"member": "RuCl2", "BEB on Hartree–Fock's levels": 10.7, "BEB on G₀W₀'s levels": 12.4}, {"member": "RuCl(OH)", "BEB on Hartree–Fock's levels": 9.54, "BEB on G₀W₀'s levels": 11.3}, {"member": "Ru(OH)2", "BEB on Hartree–Fock's levels": 8.44, "BEB on G₀W₀'s levels": 10.4}], "agreement": {"BEB on G₀W₀'s levels against BEB on Hartree–Fock's levels": {"on_each_member's_sign": {"agree": 3, "disagree": 0}, "on_each_pair's_order": {"agree": 3, "disagree": 0}, "mean_difference": 1.81, "mean_absolute_difference_as_percent_of_the_mean_size": 18.9, "mean_absolute_difference_in_changes_between_members_as_percent_of_their_mean_size": 11.5}}}, {"quantity": "the mean static electronic polarisability, in Å³", "methods_and_checks": ["ωB97M-V without its VV10 term, in PySCF, with all electrons in x2c-TZVPPall and diffuse functions. The polarisability is the electronic part alone, from the dipole in small static fields. The check that follows covers only the members that are marked as within it. On 16 measured polarisabilities (of hydrides, halides, three metallocenes and OsO4), ωB97M-V is off by a mean of 0.31 Å³ (3.6%), which passes the limit of 6% that was set beforehand, as do its trends."], "members": [{"member": "RuCl2", "ωB97M-V": 9.79}, {"member": "RuCl(OH)", "ωB97M-V": 8.26}, {"member": "Ru(OH)2", "ωB97M-V": 6.92}]}]}